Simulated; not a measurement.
{"formula": "Cs2Ba3Cu2Sb2S10", "space_group": "C2/m", "property": "refractive index and optical absorption", "method": {"name": "r²SCAN+rVV10 by independent particles, moved to HSE06's gap, without excitons, local fields, phonons or spin–orbit coupling", "program": "dft", "known_error": "In our tests on 54 crystals with direct gaps over 1.2 eV, it missed the refractive index measured below the gap by 3% on average, while Abbe numbers were about a quarter too high, and absorption near the edge was often only half the measured."}, "notes": ["Local fields, which are strong in a molecule or a molecular ion, would lower the index most along its bonds, and can halve the birefringence. If p, d or f levels of Sb form a band edge, spin–orbit coupling mixes them, which can brighten a weak or forbidden transition, though not one that parity forbids, and can shrink the spread between polarisations.", "The onsets share the error of HSE06's gap. In our tests on 80 compounds of Cu or Ag, HSE06 missed the measured gap by 0.35 eV on average, and was usually too narrow.", "Coordinates of k are in the reciprocal axes of the conventional cell.", "The remaining notes are on the crystal's structure and ground state.", "r²SCAN+rVV10 puts Cu's and Ag's filled d levels too high, so such a compound's gap is typically 0.6 to 1.1 eV too narrow, and can close."], "structure": {"cell": {"a": 16.109, "b": 7.41, "c": 9.362, "beta": 116.67}, "sites": [["Cs", "4i", 0.2888, 0, 0.0665], ["Ba", "2a", 0, 0, 0], ["Ba", "4i", 0.1655, 0, 0.5117], ["Cu", "4h", 0, 0.2923, 0.5], ["Sb", "4i", 0.4336, 0, 0.7772], ["S", "4i", 0.3844, 0, 0.4906], ["S", "8j", 0.063, 0.1448, 0.7359], ["S", "8j", 0.1677, 0.2554, 0.2267]], "relaxed_in": "r²SCAN+rVV10", "starting_structure": "a calculated one from the Open Quantum Materials Database"}, "values": {"refractive_index_at_long_wavelengths": 2.37, "electronic_permittivity": 5.61, "refractive_index_at_589_nm": 2.54, "refractive_index_at_589_nm_by_polarisation": {"nearly perpendicular to the bc plane": 2.38, "at 5° from c": 2.54, "along b": 2.7}, "birefringence_at_long_wavelengths": 0.26, "birefringence_at_589_nm": 0.319, "abbe_number": null, "onset_of_direct_absorption_at_1_per_μm_eV": 2.48, "onset_above_band_gap_eV": 0.07, "onset_of_direct_absorption_at_10_per_μm_eV": 2.84, "direct_absorption_at_589_nm_per_μm": 0, "efficiency_of_an_ideal_solar_cell_0.5_μm_thick_by_direct_absorption_percent": 12.1}, "ground_state": {"method": "r²SCAN+rVV10", "program": "dft", "energy_above_hull_meV_per_atom": 0, "magnetic_order": "none"}, "notes_on_the_results": {"notes": ["Every transition is moved up by 0.84 eV, which makes the least direct gap 2.48 eV, as in HSE06. The band gap in HSE06 is 2.41 eV, and without phonons nothing is absorbed between the two.", "The transition across r²SCAN+rVV10's least direct gap, at a point near k = (0.64, 0.34, 0.16), is weak: its Kane energy 2|p|²/m is 0.13 eV, as a mean over polarisations. The first transition at that point whose mean Kane energy is 1 eV or more lies 2.24 eV higher.", "Some polarisation reaches 1 per μm at 2.48 eV, and at 2.62 eV all of them do, a spread of 0.14 eV. The first polarisation lies along a and the last nearly perpendicular to the ab plane, 86° apart.", "Up to 9 eV, the mean ε₂, smoothed, has peaks of 1.7 at 2.9 eV, 7.4 at 7.1 eV and 7.7 at 7.8 eV.", "The mean index rises by 0.2534 from 656 to 486 nm, for an Abbe number of 6.1, which doesn't count, since the crystal absorbs at or near those wavelengths.", "Sunlight (AM1.5G) offers 7.3 mA/cm² above the band gap of 2.41 eV, of which a film 500 nm thick on a mirror, with no reflection at its front, absorbs 6.2 by direct transitions. With only the radiative loss of a perfect absorber with that gap, a film's efficiency would be 12.1%."]}, "run_times": {"this_property": ["HSE06 single point with band energies (19 atoms, 3×3×3 k-mesh, bands at 8 k-points): 56 s on 16 vCPUs (AMD EPYC).", "r²SCAN+rVV10 single point with independent-particle optics (19 atoms, 36 k-points, 105 empty bands): 11 min on 4 vCPUs (AMD EPYC).", "r²SCAN+rVV10 single point with independent-particle optics (19 atoms, 36 k-points, 1 k-point for the optics, 49 empty bands): 24 s on 16 vCPUs (AMD EPYC).", "Together these used 65 vCPU-minutes."]}}